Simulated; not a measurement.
{"formula": "Ni4GaP", "space_group": "Pmc2_1", "property": "plasma frequency and Fermi velocity", "method": {"name": "r²SCAN", "program": "The DFT code and BoltzTraP2 26.3.1", "known_error": "In our tests on 28 metals, its plasma frequencies missed the measured ones by 13% in the median and were mostly too high, most of all in the magnets Fe and FeSn, at 1.7 and 2.6 times the measured."}, "notes": ["BoltzTraP2 interpolated the bands from 1666 irreducible k-points. The sums over the Fermi surface are at 300 K, without spin–orbit coupling. The plasma frequency is Drude's, unscreened. All electrons are taken to have one mean free path λ, which isn't calculated. Correlations that make electrons heavier are left out."], "values": {"plasma_frequency_eV": 3.18, "rms_fermi_velocity_1e5_m_per_s": 3.81, "resistivity_times_mean_free_path_1e-16_ohm_m2": 20.0, "lowest_plasma_frequency_eV": 2.4, "highest_plasma_frequency_eV": 3.7, "resistivity_times_mean_free_path_along_best_axis_1e-16_ohm_m2": 14.7, "resistivity_times_mean_free_path_along_worst_axis_1e-16_ohm_m2": 33.1}, "structure": {"cell": {"a": 3.455, "b": 6.873, "c": 5.753}, "sites": [["Ni", "2a", 0, 0.0821, 0], ["Ni", "2a", 0, 0.2912, 0.3815], ["Ni", "2b", 0.5, 0.1687, 0.6602], ["Ni", "2b", 0.5, 0.4074, 0.08], ["Ga", "2a", 0, 0.3841, 0.7799], ["P", "2b", 0.5, 0.1234, 0.2767]], "relaxed_in": "r²SCAN", "starting_structure": "a calculated one, made by putting other elements into a structure from the Materials Project or the Crystallography Open Database and relaxing it with the learned potential PET-OMat"}, "ground_state": {"method": "r²SCAN", "program": "dft", "energy_above_hull_meV_per_atom": 53, "magnetic_order": "none"}, "notes_on_the_results": {"notes": ["The plasma frequency is 3.70 eV along c, 3.30 along a and 2.40 along b, with a root mean square of 3.18. On their own k-mesh, these sums have 0.30 states per eV and atom at the Fermi level.", "The resistivity times λ is 14.7 × 10⁻¹⁶ Ω m² along c, 19.1 along a and 33.1 along b, with a harmonic mean of 20.0."]}, "run_times": {"this_property": ["r²SCAN single point with band energies, 8 runs (12 atoms, 320 k-points): from 16 s (bands at 105 k-points) to 42 s (bands at 833 k-points) on 16 vCPUs, summing to 3.9 min.", "BoltzTraP2, band interpolation and Boltzmann transport, 4 runs (12 atoms, 5 bands): from 3 s (105 irreducible k-points) to 17 s (1,666 irreducible k-points) on 4 vCPUs (AMD EPYC), summing to 29 s.", "Together these used 64 vCPU-minutes."]}}